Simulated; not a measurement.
{"formula": "VPdAu", "space_group": "C2/c", "property": "Mössbauer parameters", "of": {"nucleus": "197Au"}, "method": {"name": "r²SCAN", "program": "dft", "known_error": "Those of linear gold(I) were 11 to 38% too small, and those of square-planar gold(III) up to 1.9 mm/s off, most of all where the measured one is near zero. These runs use the DFT code's usual PAW data, as the ground state did."}, "notes": ["The hyperfine field rests on the calculated magnetic order, leaves out its orbital and dipolar parts, which can be as large, and isn't given as a value. It has hardly been tested at this nucleus, and may be several times off.", "Spin–orbit coupling is left out, which can move the gradients at and beside Au. In our tests it moved some heavy elements' by next to nothing, and Bi's in Bi₂Se₃ by over half.", "The gradients are those of the magnetic state, whose order, uneven filling of the orbitals or slight distortion can give a site a gradient or an asymmetry that the structure's symmetry forbids.", "The line was fitted to shifts from −1.47 to +2.45 mm/s, so one outside that range may be further off.", "The remaining notes are on the crystal's structure and ground state.", "r²SCAN can give a metal moments that are too large, or that the real one lacks, and can choose the wrong order.", "r²SCAN's large moments on V made several metals' volumes over 5% too large in our tests."], "caution": "The crystal's structure or ground state is in some doubt; see the notes after the results.", "structure": {"cell": {"a": 4.841, "b": 8.324, "c": 4.921, "beta": 109.76}, "sites": [["V", "4e", 0, 0.0908, 0.25], ["Pd", "4e", 0, 0.4224, 0.25], ["Au", "4e", 0, 0.7579, 0.25]], "relaxed_in": "r²SCAN", "starting_structure": "a calculated one from the Alexandria database"}, "values": {"sites": {"Au": {"isomer_shift_mm_per_s": null, "quadrupole_splitting_mm_per_s": -0.37, "Vzz_1e21_V_per_m2": -3.36, "asymmetry": 0.47, "Vzz_axis": "at 83° to its shortest bond (to V)", "contact_hyperfine_field_T": null}}}, "ground_state": {"method": "r²SCAN", "program": "dft", "energy_above_hull_meV_per_atom": 57, "magnetic_order": "antiferromagnetic"}, "notes_on_the_results": {"notes": ["The parameters are for atoms at rest. Velocities are for the γ ray of 77.3 keV. The splitting has the sign of eQVzz, for the ground level's tabulated quadrupole moment Q of +547 mb (Stone, IAEA, INDC(NDS)-0833, 2021).", "At Au the isomer shift comes out as +3.22 mm/s.", "At Au the calculation gives a contact hyperfine field of size 33.0 T.", "By Löwdin's projections in the DFT code, Au's d orbitals hold 9.62 electrons, and dxy + dx²−y² − (dxz + dyz)/2 − dz² is 0.00, with z along the axis of Vzz. These counts move charge from anions to cations, so they compare only between sites with like neighbours, and to about 0.03 electron. A positive imbalance makes Vzz more positive, but uneven p orbitals, which aren't counted, often outweigh it.", "The isomer shift is against a source in Pt, from the density at the nucleus by a straight line that is fitted to the measured shifts of 12 sites. It misses those by nearly a fifth of their range, so the shift isn't given as a value.", "The remaining notes are on the crystal's structure and ground state.", "The crystal lies 57 meV per atom above another structure of this formula, one from Alexandria in space group C2/c too but with its atoms arranged differently.", "A non-collinear magnetic order, of which none was calculated, is likely to be lower.", "In its magnetic order, a distortion strains the crystal by up to 0.3% and shifts atoms by up to 0.02 Å, which is averaged out in the structure that is given."]}, "run_times": {"this_property": ["r²SCAN single point with electric field gradients (12 atoms, 1,040 k-points, spin-polarised): 3.5 min on 16 vCPUs (Intel Xeon).", "r²SCAN single point with electric field gradients on a coarser k-mesh as a check (12 atoms, 486 k-points, spin-polarised): 55 s on 16 vCPUs (Intel Xeon).", "r²SCAN single point (12 atoms, 486 k-points, spin-polarised): 74 s on 16 vCPUs (AMD EPYC).", "Together these used 90 vCPU-minutes."]}}